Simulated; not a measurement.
{"formula": "Sr3ZnO", "space_group": "Pm-3m", "property": "orbital make-up of the electronic states", "method": {"name": "r²SCAN+rVV10, with Löwdin's projections of the states", "program": "our DFT code", "known_error": "In our tests on 61 crystals, our DFT code and VASP agreed within 0.05 eV on a centre and 1 point on a share nine times in ten, but another choice of orbitals often changes a share by 10 to 60% of itself, and typically moves a centre by 0.1 eV, or by 0.3 for an early metal's d and 0.7 for a metal's p."}, "notes": ["Our DFT code projects the states on free atoms' orbitals, made orthogonal by Löwdin's method, and our own script averages over energy, so counts and shares are approximate.", "A shell's centre is the mean energy of the middle 80% of its filled states, over all its element's atoms, and its marks are the means around their 10% and 90% points. Its count includes its share of the bonds, so a formally empty shell has one too.", "What a shell has below the lowest energy that is counted, as in the 2s bands of N, O and F, is left out, so its count can be short.", "In our tests against measurement (in arXiv:1505.05245 and arXiv:2007.11150), r²SCAN put the d states of Zn and Cd 1.6 to 3.2 eV too high.", "Energies are from the Fermi level, and states are counted down to −12 eV, or −17 for Zn 3d. A shell may have gaps between its marks, so its centre is a mean and needn't be a level. Weight in a distant band can pull a mark far out, and the centre too.", "Densities of states are of both spins, and are converged to about 5%, except beside narrow peaks and in dips. Those at the Fermi level are averaged over about 0.1 eV, so beside a steep edge they take in its tail.", "The rest of the states lies in shells that aren't named, such as most elements' outer s, or in no orbital, as between the atoms. Most metals' empty p shells aren't projected on, so their neighbours' counts and shares take in part of that weight.", "The empty d shell of Sr is projected on for the shares, and not for the counts.", "The d shell of Sr is wide enough to take in part of the neighbours' states, so its weight at the Fermi level can be too high."], "caution": "The crystal's structure or ground state is in some doubt; see the notes after the results.", "values": {"filled_shells": {"Zn 3d": {"electrons_per_atom": 10.0, "centre_eV": -6.9, "lower_mark_eV": -6.9, "upper_mark_eV": -6.9}, "O 2p": {"electrons_per_atom": 5.4, "centre_eV": -4.49, "lower_mark_eV": -5.0, "upper_mark_eV": -4.0}}, "states_at_the_fermi_level_per_eV_per_atom": 0.75, "mean_states_per_eV_per_atom_in_ranges_from_the_fermi_level": {"−1.5 to 0 eV": 0.48, "−0.3 to 0 eV": 0.51, "0 to 0.3 eV": 1.04, "0 to 1.5 eV": 0.42}, "shares_at_the_fermi_level_percent": {"Sr 4d": 71, "the rest": 29}, "states_at_the_fermi_level_per_eV_per_atom_of_its_element": {"Sr 4d": 0.89, "Zn 3d": 0.006, "O 2p": 0.012}}, "structure": {"cell": {"a": 5.134}, "sites": [["Sr", "3c", 0, 0.5, 0.5], ["Zn", "1a", 0, 0, 0], ["O", "1b", 0.5, 0.5, 0.5]], "relaxed_in": "r²SCAN+rVV10", "starting_structure": "a calculated one from the Alexandria database"}, "ground_state": {"method": "r²SCAN+rVV10", "program": "our DFT code", "energy_above_hull_meV_per_atom": 70, "magnetic_order": "antiferromagnetic"}, "notes_on_the_results": {"notes": ["Within 1.5 eV of the Fermi level the density of states, per eV and atom and averaged over about 0.1 eV, is highest (1.05) at +0.20 eV. It stays above half of that from −0.13 to +0.38 eV. Within 1.5 eV of the Fermi level it is lowest (0.066) at +0.65 eV.", "The remaining notes are on the crystal's structure and ground state.", "Only some starts reach its moments, and DFT often gives such a metal moments that the real one lacks, so this one's may not be real."]}, "run_times": {"this_property": ["Our DFT code, r²SCAN+rVV10 single point with density of states, 4 runs (10 atoms, 1,183-point k-mesh for the density of states, spin-polarised): from 39 s to 71 s (both of those: 196 k-points) on 16 vCPUs, summing to 3.4 min.", "Of these, the runs added for the analysis of the shells (methods run: r²SCAN+rVV10) used 30 vCPU-minutes.", "Of these, the runs added for the analysis of the Fermi level (methods run: r²SCAN+rVV10) used 24 vCPU-minutes.", "A calculation may also rest on runs that weren't added for it."]}}